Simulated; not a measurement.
{"material": "amorphous Ge₃₄Se₆₆", "family": "selector and phase-change alloys", "design": {"base": "Se", "second": "Ge", "second_percent": 34, "third": null, "third_percent": 0, "fourth": null, "fourth_percent": 0}, "nominal_atomic_percent": {"Ge": 34.0, "Se": 66.0}, "method": "One cell of this glass, which learned potentials quenched from the melt and DFT then relaxed. One cell's values scatter about the glass's. The melts were cooled under a load, which was chosen to bring six trial glasses near their measured densities. So fast a quench leaves more disorder than a real glass has, and the composition may really crystallise or unmix. VASP then calculated the cells in r²SCAN+rVV10 at one k-point, without spin. A cell counts as relaxed if no force is over 0.15 eV/Å. A learned potential proposes how the ions follow a strain or a field, and directions in which it slides are pinned. That can leave one cell's modulus a fifth too high. The moduli are Voigt's averages, an upper bound. Neighbours are counted within 0.4 Å of the sum of their covalent radii but not across four-membered rings, and their means are over the atoms. The mean bond length averages each kind of bond's median. The formation energy is from the elements' crystals and molecules, whose runs had their own cutoff and k-meshes, with no correction. The electrons' responses are plain r²SCAN's. The spectrum is of independent electrons on a finer mesh, with the empty bands raised by HSE06's shift. Tauc's line is fitted where α is 100,000 to 400,000 per cm. The index is at 1550 nm, from that spectrum alone. The index leaves out the defects' absorption, below the Tauc gap or under 0.25 eV in r²SCAN. A nearly gapless cell's index can be a fifth from the others'.", "check_against_measurements": {"summary": "Against measurements on chalcogenide films and glasses, this method's mean error, and its root-mean-square error in a change, were: density 3% low and 4% (32 cases, and 1 with no value); Young's modulus 14% low and 20% (32 cases); index 7% high and 11% (18 cases); dielectric constant κ 4% high and 24% (8 cases, and 2 with no value); Tauc gap 22% low and 29% (27 cases). Over amorphous materials of all sorts, they were 1% high and 2% for 50 bond lengths, and 1% high and 13% for 53 coordination numbers. Between like materials the Tauc gap did no better than predicting no change. There were too few cases to judge dielectric constant κ. No formation energy or thermal conductivity was compared.", "properties": {"density": {"bar": "met", "least_change_taken_as_resolved": "10%"}, "Young's modulus": {"bar": "missed, with an error in a change of 20%, against a bar of 13% and 44% for predicting no change", "least_change_taken_as_resolved": "22%"}, "refractive index": {"bar": "missed, with an error in a change of 11%, against a bar of 3.5% and 22% for predicting no change", "least_change_taken_as_resolved": "13%"}, "mean bond length": {"bar": "missed, with an error in a change of 2.7% among films, against a bar of 2% and 22% for predicting no change", "least_change_taken_as_resolved": "4%"}, "mean coordination number": {"bar": "missed, with an error in a change of 13% (15% among films), against a bar of 10% and 69% for predicting no change", "least_change_taken_as_resolved": "17%"}}, "failed": {"Tauc gap, between like materials": "an error in a change of 29%, against a bar of 9% and 24% for predicting no change"}}, "atoms_in_the_cell": {"Ge": 34, "Se": 66}, "density_g_per_cm3": 4.179, "youngs_modulus_gpa": 14.94, "mean_coordination": 2.68, "mean_bond_length_angstrom": 2.382, "formation_energy_ev_per_atom": -0.193, "bulk_modulus_gpa": 13.071, "shear_modulus_gpa": 5.705, "failures": [], "structure_from_the_learned_potential": {"cubic_cell_side_angstrom": 14.389, "positions_angstrom": {"Ge": [[13.546, 8.053, 1.62], [12.101, 4.304, 2.458], [5.134, 6.114, 4.262], [7.154, 5.932, 5.692], [14.063, 4.187, 10.319], [8.224, 12.994, 1.563], [6.032, 7.513, 8.407], [5.859, 13.364, 13.243], [12.096, 2.68, 8.445], [7.117, 10.583, 4.5], [10.369, 11.869, 4.331], [11.429, 10.019, 13.476], [4.664, 13.044, 4.384], [2.869, 7.225, 6.682], [0.507, 3.449, 0.943], [13.734, 10.583, 4.293], [13.304, 12.638, 12.13], [6.807, 0.644, 10.223], [1.069, 1.326, 12.541], [1.011, 13.262, 4.718], [6.986, 8.913, 10.845], [8.539, 2.357, 2.582], [2.17, 6.932, 14.107], [3.908, 9.013, 12.749], [6.674, 2.706, 12.849], [2.474, 12.364, 12.636], [1.767, 5.631, 3.257], [9.3, 3.774, 5.824], [13.885, 14.253, 9.354], [4.599, 0.464, 7.361], [6.897, 4.759, 1.387], [10.467, 8.27, 10.749], [0.088, 7.197, 8.07], [1.58, 0.47, 7.923]], "Se": [[4.376, 5.895, 7.937], [5.32, 9.577, 9.279], [2.733, 10.482, 11.251], [6.159, 12.295, 2.635], [9.388, 1.708, 4.684], [14.259, 7.262, 13.869], [6.021, 4.839, 13.586], [11.813, 0.345, 8.242], [3.945, 8.12, 4.78], [5.118, 11.33, 5.875], [5.589, 1.099, 14.235], [1.013, 5.798, 6.338], [11.109, 12.347, 12.933], [1.795, 8.856, 8.034], [12.833, 3.974, 0.055], [3.292, 6.841, 12.027], [2.652, 12.941, 3.068], [6.228, 9.313, 13.043], [8.985, 10.098, 10.387], [11.576, 9.897, 4.898], [3.12, 13.016, 7.78], [6.893, 0.321, 7.905], [7.371, 4.07, 7.171], [10.871, 6.848, 8.889], [6.263, 2.978, 2.822], [0.235, 3.584, 3.296], [7.199, 6.619, 10.26], [9.1, 5.627, 4.382], [9.253, 4.202, 1.21], [9.77, 6.916, 12.599], [0.718, 8.986, 3.252], [0.453, 12.146, 13.843], [8.573, 12.207, 5.737], [9.688, 11.258, 2.141], [0.017, 3.175, 8.212], [12.68, 10.187, 1.07], [11.805, 13.791, 4.363], [13.241, 0.683, 11.721], [2.643, 0.012, 11.389], [7.507, 8.058, 6.658], [7.876, 12.254, 13.746], [12.002, 6.75, 2.781], [13.769, 11.929, 9.905], [6.077, 6.833, 2.167], [9.028, 2.592, 12.507], [4.838, 0.895, 5.043], [12.338, 8.195, 7.664], [9.05, 0.737, 11.023], [0.64, 11.404, 6.113], [3.132, 8.919, 0.611], [5.67, 2.641, 10.718], [9.463, 8.751, 14.02], [1.23, 1.215, 0.496], [3.6, 4.329, 4.291], [5.725, 13.016, 10.912], [2.579, 4.819, 0.826], [0.241, 6.452, 10.321], [13.541, 12.832, 3.091], [4.063, 12.269, 14.377], [1.396, 3.564, 11.854], [11.773, 3.601, 10.642], [3.236, 2.173, 8.289], [9.305, 0.651, 1.166], [11.481, 4.111, 6.682], [0.702, 0.963, 5.718], [12.526, 9.128, 11.579]]}}, "structure_relaxed_by_dft": {"cubic_cell_side_angstrom": 14.506, "positions_angstrom": {"Ge": [[13.594, 8.115, 1.742], [12.296, 4.304, 2.572], [5.186, 6.194, 4.299], [7.201, 6.0, 5.722], [14.103, 4.124, 10.297], [8.051, 12.932, 1.531], [6.178, 7.484, 8.55], [5.752, 13.662, 13.279], [12.193, 2.701, 8.271], [7.326, 10.618, 4.531], [10.473, 11.974, 4.083], [11.564, 10.018, 13.563], [4.789, 12.861, 4.528], [3.025, 7.314, 6.763], [0.636, 3.548, 1.038], [13.755, 10.617, 4.388], [13.329, 12.88, 12.376], [6.855, 0.798, 10.191], [0.791, 1.348, 12.845], [1.058, 13.165, 4.879], [7.127, 8.875, 11.042], [8.482, 2.299, 2.686], [2.171, 7.158, 14.256], [3.978, 9.234, 12.845], [6.73, 2.805, 12.844], [2.374, 12.551, 12.749], [1.813, 5.827, 3.295], [9.412, 3.88, 5.791], [13.965, 0.362, 9.668], [4.605, 0.368, 7.314], [6.927, 4.739, 1.406], [10.659, 8.316, 10.818], [0.255, 7.276, 8.223], [1.492, 0.315, 7.947]], "Se": [[4.537, 5.891, 7.947], [5.417, 9.508, 9.496], [3.082, 10.83, 11.282], [6.062, 12.045, 2.6], [9.516, 1.758, 4.727], [14.345, 7.273, 14.143], [6.108, 4.918, 13.707], [11.981, 0.41, 8.058], [4.015, 8.221, 4.805], [5.513, 11.345, 6.124], [5.49, 1.299, 14.207], [1.171, 5.862, 6.49], [11.139, 12.306, 13.126], [2.012, 8.91, 8.187], [13.044, 3.952, 0.17], [3.19, 7.103, 12.128], [2.723, 12.352, 3.431], [6.322, 9.218, 13.238], [9.093, 10.108, 10.563], [11.542, 9.96, 4.771], [3.19, 13.018, 7.73], [6.919, 0.392, 7.878], [7.475, 4.124, 7.161], [11.111, 7.02, 8.856], [6.235, 3.025, 2.916], [0.277, 3.764, 3.388], [7.412, 6.59, 10.371], [9.099, 5.712, 4.328], [9.241, 4.063, 1.215], [10.004, 6.876, 12.626], [0.652, 8.978, 3.412], [0.414, 11.914, 13.885], [8.685, 12.501, 5.454], [9.628, 11.242, 1.974], [0.009, 3.292, 8.123], [12.735, 10.23, 1.099], [11.988, 13.826, 4.085], [13.03, 0.687, 12.911], [2.316, 0.091, 11.529], [7.582, 8.102, 6.751], [7.754, 12.503, 13.737], [12.052, 6.751, 2.83], [13.794, 12.435, 10.114], [6.144, 6.85, 2.183], [9.077, 2.464, 12.682], [4.973, 0.647, 4.943], [12.673, 8.378, 7.774], [9.154, 1.029, 10.761], [0.235, 11.499, 6.356], [3.114, 9.193, 0.58], [5.769, 2.835, 10.689], [9.638, 8.67, 14.102], [1.63, 1.462, 0.585], [3.585, 4.465, 4.372], [5.679, 13.356, 10.931], [2.648, 5.04, 0.856], [0.193, 6.406, 10.426], [13.825, 12.76, 3.058], [3.97, 12.639, 14.499], [1.185, 3.528, 11.97], [11.823, 3.54, 10.517], [3.233, 2.045, 8.204], [9.046, 0.539, 1.246], [11.582, 4.292, 6.612], [0.954, 0.844, 5.547], [12.689, 9.214, 11.65]]}}, "run_times": ["melt and quench on a learned NEP in LAMMPS, and an anneal on PET-MAD-S 1.6, 6 runs (100 atoms): 738 to 1,426 s each on 4 vCPUs (AMD EPYC, Intel Xeon).", "r²SCAN+rVV10 relaxation in VASP, 6 runs (100 atoms): 530 to 1,140 s each on 16 vCPUs (AMD EPYC, Intel Xeon).", "r²SCAN response to a field in VASP, 4 runs (100 atoms): 1,056 to 2,379 s each on 16 vCPUs (AMD EPYC, Intel Xeon).", "r²SCAN+rVV10 force constants in VASP, 4 runs (100 atoms): 523 to 826 s each on 16 vCPUs (AMD EPYC, Intel Xeon).", "r²SCAN+rVV10 elastic constants in VASP, 6 runs (100 atoms): 701 to 1,285 s each on 16 vCPUs (AMD EPYC, Intel Xeon).", "HSE06 levels in VASP, 4 runs (100 atoms): 161 to 262 s each on 16 vCPUs (AMD EPYC, Intel Xeon).", "r²SCAN optical spectrum in VASP, 4 runs (100 atoms): 353 to 557 s each on 16 vCPUs (AMD EPYC, Intel Xeon)."]}